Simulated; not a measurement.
{"formula": "SrPdF5", "space_group": "C2/c", "property": "refractive index and optical absorption", "method": {"name": "r²SCAN by independent particles, moved to HSE06's gap, without excitons, local fields, phonons or spin–orbit coupling", "program": "dft", "known_error": "We have no test on magnets, and in our tests on 54 other crystals with direct gaps over 1.2 eV, it missed the refractive index measured below the gap by 3% on average."}, "notes": ["The onsets share the error of HSE06's gap. In our one test on a magnet of a 4d or 5d metal HSE06's gap was about 2 eV wider than the measured one, and in 44 magnetic insulators of 3d metals it missed by 0.7 eV on average.", "Coordinates of k are in the reciprocal axes of the conventional cell.", "The remaining notes are on the crystal's structure and ground state.", "r²SCAN can choose the wrong magnetic order, or give one to a crystal that really has none."], "caution": "Some of these results are doubtful; see the notes after them.", "values": {"refractive_index_at_long_wavelengths": 1.75, "electronic_permittivity": 3.1, "refractive_index_at_589_nm": 1.88, "refractive_index_at_589_nm_by_polarisation": {"along b": 1.6, "perpendicular to the bc plane": 1.62, "along c": 2.43}, "birefringence_at_long_wavelengths": 0.492, "birefringence_at_589_nm": 0.825, "abbe_number": 5.0, "onset_of_direct_absorption_at_1_per_μm_eV": 3.07, "onset_above_band_gap_eV": 0.2, "onset_of_direct_absorption_at_10_per_μm_eV": 3.09, "direct_absorption_at_589_nm_per_μm": 0, "efficiency_of_an_ideal_solar_cell_0.5_μm_thick_by_direct_absorption_percent": 3.5}, "structure": {"cell": {"a": 9.561, "b": 6.575, "c": 8.405, "beta": 116.18}, "sites": [["Sr", "4e", 0, 0.4534, 0.25], ["Pd", "4a", 0, 0, 0], ["F", "4e", 0, 0.0707, 0.25], ["F", "8f", 0.0079, 0.2987, 0.9771], ["F", "8f", 0.2248, 0.0136, 0.6141]], "relaxed_in": "r²SCAN", "starting_structure": "a calculated one from the Alexandria database"}, "ground_state": {"method": "r²SCAN", "program": "dft", "energy_above_hull_meV_per_atom": 27, "magnetic_order": "antiferromagnetic"}, "notes_on_the_results": {"notes": ["Every transition is moved up by 1.73 eV, which makes the least direct gap 3.07 eV, as in HSE06. The band gap in HSE06 is 2.86 eV, and without phonons nothing is absorbed between the two.", "The transition across r²SCAN's least direct gap, at a point near k = (0.77, 0, −0.52), is weak: its Kane energy 2|p|²/m is 0.17 eV, as a mean over polarisations. The first transition at that point whose mean Kane energy is 1 eV or more lies 0.10 eV higher. But absorption is strong just above that gap, so the transition across the least direct gap doesn't describe the edge.", "Some polarisation reaches 1 per μm at 3.07 eV, and at 3.59 eV all of them do, a spread of 0.52 eV. The first polarisation lies along c and the last perpendicular to the bc plane, 90° apart.", "Up to 10 eV, the mean ε₂, smoothed, has peaks of 9.6 at 3.2 eV, 0.36 at 4.7 eV, 2.0 at 6.6 eV and 3.8 at 7.3 eV.", "The mean indices, the absorption, its onsets and the efficiency are from n and k averaged over the three principal polarisations, whose permittivities are the eigenvalues of the complex tensor. The electronic permittivity is the mean of those eigenvalues in the static limit, and so needn't be the mean index squared.", "Sunlight (AM1.5G) offers 2.6 mA/cm² above the band gap of 2.86 eV, of which a film 500 nm thick on a mirror, with no reflection at its front, absorbs 1.5 by direct transitions. With only the radiative loss of a perfect absorber with that gap, a film's efficiency would be 3.5%. That is as uncertain as the absorption near the edge.", "At photon energies where a polarisation has a negative ε₁ and an ε₂ under 0.05, it reflects light and hardly absorbs it, so its k counts as zero in the absorption, the onsets and the efficiency.", "The shift exceeds the gap that it corrects, so the strength of the absorption near the edge is uncertain. Where that absorption is strong, the index is uncertain too, even at long wavelengths. In a magnet one shift for all transitions is crude, and those within an ion's own shell, which colour many such crystals, are missing.", "The remaining notes are on the crystal's structure and ground state.", "Without a U, the gap in r²SCAN of a compound with moments on an open d shell can be several times too narrow."]}, "run_times": {"this_property": ["HSE06 single point with band energies (14 atoms, 32 k-points, bands at 5 k-points, spin-polarised): 49 s on 16 vCPUs (AMD EPYC).", "r²SCAN single point with independent-particle optics, 2 runs (14 atoms, 189 k-points, spin-polarised): 67 s (1 k-point for the optics, 40 empty bands) and 16 min (69 empty bands) on 16 vCPUs (AMD EPYC).", "Together these used 4.7 vCPU-hours."]}}